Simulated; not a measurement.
{"formula": "IrAl3", "space_group": "P6_3/mmc", "property": "phonon-limited electrical resistivity", "method": {"name": "An attempt at harmonic phonons and their coupling to the electrons by linear response in PBEsol, with spin–orbit coupling", "program": "dft", "known_error": "In our tests on 16 heavy metals it gave 0.6 to 1.3 times the measured resistivities, and typically 0.85 times."}, "notes": ["The second relaxation has no spin–orbit coupling.", "It's in PBEsol since the DFT code's linear response in r²SCAN doesn't take spin–orbit coupling."], "values": {"resistivity_300K_microohm_cm": null}, "structure": {"cell": {"a": 4.271, "c": 7.744}, "sites": [["Ir", "2c", "1/3", "2/3", 0.25], ["Al", "2b", 0, 0, 0.25], ["Al", "4f", "1/3", "2/3", 0.5798]], "relaxed_in": "r²SCAN", "starting_structure": "a calculated one from the Materials Project"}, "ground_state": {"method": "r²SCAN", "program": "dft", "energy_above_hull_meV_per_atom": 0, "magnetic_order": "none"}, "notes_on_the_results": {"notes": ["No value is given. In PBEsol it has an imaginary harmonic phonon, of 3.5i meV at q = (0.33, 0.33, 0) in the reciprocal axes of the cell that is given, but the energy's curvature along that mode is only −0.079 eV/Å². That is small enough to be an error of the meshes or the functional. In that phonon, Al has 100% of the atoms' mean square displacement. That displacement is 61% in the plane of a and b and 39% along c. Of the mean square motion between Al and its nearest neighbours (Ir and Al), 5% is along the bonds and the rest across them. The run stops at the first phonon past about 2.5i meV, so any that it hadn't reached may be more strongly imaginary. There were 2 runs, in which the phonons' mesh, the k-points and the Fermi surface's mesh stood for supercells of the following widths. At 13, 38 and 102 Å, a calculated phonon was imaginary, at 3.8i meV. At 13, 51 and 102 Å, a calculated phonon was imaginary, at 3.5i meV. For the linear response, the crystal was first relaxed again in PBEsol, where its volume is 0.3% smaller."]}, "run_times": {"this_property": ["PBEsol single point, 2 runs (8 atoms): 5 s (81 k-points) and 8 s (1,008 k-points) on 4 vCPUs (AMD EPYC).", "PBEsol relaxation (8 atoms, 405 k-points, 5 steps): 10 s on 4 vCPUs (AMD EPYC).", "PBEsol+SOC DFPT electron–phonon coupling with its ground state, Boltzmann resistivity and Eliashberg equations, stopped early after an imaginary phonon, 2 runs (8 atoms, 18-point q-mesh): 13 min (486 k-points) and 16 min (1,152 k-points) on 60 vCPUs (AMD EPYC).", "Together these used 30 vCPU-hours."]}}